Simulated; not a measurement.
{"formula": "Sr3WO6", "space_group": "Cc", "property": "infrared spectrum", "method": {"name": "r²SCAN, from the harmonic vibrations at Γ and the Born charges", "program": "dft", "known_error": "In our tests of r²SCAN on 200 measured infrared and Raman lines of 41 crystals, half of the frequencies were within 1.6% and nine in ten within 7%, soft ones worst, but no intensity was compared with a measurement."}, "notes": ["By symmetry, the optical modes are 88A′ + 89A″, seen in both Raman and infrared spectra.", "Only a few kinds of bond are examined in naming a mode's motion, so it may also stretch others.", "The lines are at their harmonic, transverse frequencies, and a negative one is imaginary. Stability away from Γ wasn't calculated. Intensities are areas, averaged over directions and for a mole of the formula as it's written. A relative one has the largest as 100. Brackets give the direction of the field that is absorbed. Only the main shares of the kinetic energy are given.", "The values leave out spin–orbit coupling.", "The remaining notes are on the crystal's structure and ground state.", "In a wide-gap oxide of Ti, V, Nb, Ta, Mo or W, the gap in r²SCAN is typically 0 to 15% below the measured edge of absorption, by our tests."], "caution": "Some of these results are doubtful; see the notes after them.", "structure": {"cell": {"a": 10.074, "b": 17.693, "c": 10.182, "beta": 108.66}, "sites": [["Sr", "4a", 0, 0.0674, 0], ["Sr", "4a", 0.0606, 0.259, 0.8729], ["Sr", "4a", 0.0664, 0.1046, 0.3821], ["Sr", "4a", 0.1001, 0.4251, 0.4006], ["Sr", "4a", 0.3269, 0.4051, 0.124], ["Sr", "4a", 0.335, 0.2645, 0.6063], ["Sr", "4a", 0.3382, 0.0918, 0.1838], ["Sr", "4a", 0.4192, 0.223, 0.9697], ["Sr", "4a", 0.4344, 0.0756, 0.5438], ["W", "4a", 0.2027, 0.0846, 0.7504], ["W", "4a", 0.2052, 0.4179, 0.7557], ["W", "4a", 0.2107, 0.2542, 0.2606], ["O", "4a", 0.0429, 0.382, 0.6104], ["O", "4a", 0.049, 0.0235, 0.7591], ["O", "4a", 0.0768, 0.156, 0.6282], ["O", "4a", 0.0905, 0.4148, 0.8762], ["O", "4a", 0.0923, 0.1701, 0.1723], ["O", "4a", 0.1028, 0.3165, 0.1215], ["O", "4a", 0.1184, 0.2708, 0.393], ["O", "4a", 0.1503, 0.4805, 0.1982], ["O", "4a", 0.2006, 0.137, 0.9156], ["O", "4a", 0.2052, 0.0276, 0.5826], ["O", "4a", 0.2728, 0.316, 0.8165], ["O", "4a", 0.3098, 0.4119, 0.6287], ["O", "4a", 0.3197, 0.1755, 0.3923], ["O", "4a", 0.3421, 0.333, 0.3598], ["O", "4a", 0.3403, 0.0122, 0.8515], ["O", "4a", 0.3435, 0.2375, 0.1661], ["O", "4a", 0.3542, 0.4579, 0.9083], ["O", "4a", 0.3646, 0.1434, 0.7425]], "relaxed_in": "r²SCAN", "starting_structure": "a calculated one from the Materials Project"}, "values": {"infrared_active_lines": 177, "strongest_line_cm-1": null, "as_calculated_for_the_unstable_structure": {"strongest_line_cm-1": 300, "its_intensity_km_per_mol": 956, "total_intensity_km_per_mol": 9289, "highest_polar_longitudinal_frequency_cm-1": 837, "lines": [{"frequency_cm-1": -23, "symmetry": "A″ (∥ b)", "relative_intensity": 0, "raman_active": true, "kinetic_energy": "Sr 61%, O 34%"}, {"frequency_cm-1": 35, "symmetry": "A″ (∥ b)", "relative_intensity": 0, "raman_active": true, "kinetic_energy": "Sr 50%, O 42%"}, {"frequency_cm-1": 46, "symmetry": "A″ (∥ b)", "relative_intensity": 0, "raman_active": true, "kinetic_energy": "Sr 72%, O 22%"}, {"frequency_cm-1": 48, "symmetry": "A′ (⊥ b)", "relative_intensity": 0, "raman_active": true, "kinetic_energy": "Sr 78%, O 18%"}, {"frequency_cm-1": 59, "symmetry": "A′ (⊥ b)", "relative_intensity": 0, "raman_active": true, "kinetic_energy": "Sr 85%"}, {"frequency_cm-1": 63, "symmetry": "A″ (∥ b)", "relative_intensity": 0, "raman_active": true, "kinetic_energy": "Sr 79%"}, {"frequency_cm-1": 64, "symmetry": "A′ (⊥ b)", "relative_intensity": 3, "raman_active": true, "kinetic_energy": "Sr 76%"}, {"frequency_cm-1": 67, "symmetry": "A″ (∥ b)", "relative_intensity": 2, "raman_active": true, "kinetic_energy": "Sr 79%"}, {"frequency_cm-1": 68, "symmetry": "A′ (⊥ b)", "relative_intensity": 1, "raman_active": true, "kinetic_energy": "Sr 68%, W 16%, O 15%"}, {"frequency_cm-1": 70, "symmetry": "A″ (∥ b)", "relative_intensity": 0, "raman_active": true, "kinetic_energy": "Sr 58%, W 24%, O 18%"}, {"frequency_cm-1": 71, "symmetry": "A′ (⊥ b)", "relative_intensity": 0, "raman_active": true, "kinetic_energy": "Sr 75%, O 15%"}, {"frequency_cm-1": 76, "symmetry": "A″ (∥ b)", "relative_intensity": 1, "raman_active": true, "kinetic_energy": "Sr 68%, W 16%, O 15%"}, {"frequency_cm-1": 77, "symmetry": "A′ (⊥ b)", "relative_intensity": 0, "raman_active": true, "kinetic_energy": "Sr 62%, W 24%"}, {"frequency_cm-1": 79, "symmetry": "A′ (⊥ b)", "relative_intensity": 0, "raman_active": true, "kinetic_energy": "Sr 76%"}, {"frequency_cm-1": 83, "symmetry": "A″ (∥ b)", "relative_intensity": 0, "raman_active": true, "kinetic_energy": "Sr 70%, W 16%"}, {"frequency_cm-1": 85, "symmetry": "A′ (⊥ b)", "relative_intensity": 2, "raman_active": true, "kinetic_energy": "Sr 67%, W 23%"}, {"frequency_cm-1": 86, "symmetry": "A″ (∥ b)", "relative_intensity": 0, "raman_active": true, "kinetic_energy": "Sr 70%, W 18%"}, {"frequency_cm-1": 89, "symmetry": "A″ (∥ b)", "relative_intensity": 1, "raman_active": true, "kinetic_energy": "Sr 73%, W 18%"}, {"frequency_cm-1": 91, "symmetry": "A′ (⊥ b)", "relative_intensity": 0, "raman_active": true, "kinetic_energy": "Sr 61%, W 25%"}, {"frequency_cm-1": 93, "symmetry": "A″ (∥ b)", "relative_intensity": 0, "raman_active": true, "kinetic_energy": "Sr 64%, W 21%"}, {"frequency_cm-1": 93, "symmetry": "A′ (⊥ b)", "relative_intensity": 1, "raman_active": true, "kinetic_energy": "Sr 41%, W 40%, O 18%"}, {"frequency_cm-1": 96, "symmetry": "A″ (∥ b)", "relative_intensity": 2, "raman_active": true, "kinetic_energy": "Sr 71%, W 16%"}, {"frequency_cm-1": 99, "symmetry": "A′ (⊥ b)", "relative_intensity": 1, "raman_active": true, "kinetic_energy": "Sr 69%, W 19%"}, {"frequency_cm-1": 100, "symmetry": "A″ (∥ b)", "relative_intensity": 0, "raman_active": true, "kinetic_energy": "Sr 61%, W 30%"}, {"frequency_cm-1": 101, "symmetry": "A′ (⊥ b)", "relative_intensity": 0, "raman_active": true, "kinetic_energy": "Sr 59%, W 31%"}, {"frequency_cm-1": 102, "symmetry": "A″ (∥ b)", "relative_intensity": 0, "raman_active": true, "kinetic_energy": "Sr 59%, W 24%, O 17%"}, {"frequency_cm-1": 104, "symmetry": "A′ (⊥ b)", "relative_intensity": 0, "raman_active": true, "kinetic_energy": "Sr 62%, O 28%"}, {"frequency_cm-1": 104, "symmetry": "A″ (∥ b)", "relative_intensity": 0, "raman_active": true, "kinetic_energy": "Sr 64%, W 25%"}, {"frequency_cm-1": 104, "symmetry": "A′ (⊥ b)", "relative_intensity": 2, "raman_active": true, "kinetic_energy": "Sr 72%, O 19%"}, {"frequency_cm-1": 106, "symmetry": "A″ (∥ b)", "relative_intensity": 0, "raman_active": true, "kinetic_energy": "Sr 57%, O 22%, W 20%"}, {"frequency_cm-1": 107, "symmetry": "A″ (∥ b)", "relative_intensity": 0, "raman_active": true, "kinetic_energy": "Sr 61%, W 24%, O 15%"}, {"frequency_cm-1": 109, "symmetry": "A′ (⊥ b)", "relative_intensity": 0, "raman_active": true, "kinetic_energy": "Sr 54%, W 35%"}, {"frequency_cm-1": 110, "symmetry": "A′ (⊥ b)", "relative_intensity": 0, "raman_active": true, "kinetic_energy": "W 43%, Sr 42%"}, {"frequency_cm-1": 110, "symmetry": "A″ (∥ b)", "relative_intensity": 1, "raman_active": true, "kinetic_energy": "Sr 69%, O 19%"}, {"frequency_cm-1": 116, "symmetry": "A″ (∥ b)", "relative_intensity": 4, "raman_active": true, "kinetic_energy": "Sr 59%, O 21%, W 20%"}, {"frequency_cm-1": 117, "symmetry": "A′ (⊥ b)", "relative_intensity": 1, "raman_active": true, "kinetic_energy": "Sr 82%"}, {"frequency_cm-1": 121, "symmetry": "A″ (∥ b)", "relative_intensity": 4, "raman_active": true, "kinetic_energy": "Sr 52%, W 33%, O 15%"}, {"frequency_cm-1": 126, "symmetry": "A″ (∥ b)", "relative_intensity": 0, "raman_active": true, "kinetic_energy": "Sr 46%, O 37%, W 16%"}, {"frequency_cm-1": 126, "symmetry": "A′ (⊥ b)", "relative_intensity": 0, "raman_active": true, "kinetic_energy": "Sr 54%, O 33%"}, {"frequency_cm-1": 127, "symmetry": "A′ (⊥ b)", "relative_intensity": 10, "raman_active": true, "kinetic_energy": "Sr 51%, W 24%, O 24%"}, {"frequency_cm-1": 129, "symmetry": "A′ (⊥ b)", "relative_intensity": 2, "raman_active": true, "kinetic_energy": "Sr 53%, O 24%, W 23%"}, {"frequency_cm-1": 132, "symmetry": "A″ (∥ b)", "relative_intensity": 2, "raman_active": true, "kinetic_energy": "Sr 56%, W 31%"}, {"frequency_cm-1": 135, "symmetry": "A″ (∥ b)", "relative_intensity": 3, "raman_active": true, "kinetic_energy": "Sr 72%"}, {"frequency_cm-1": 135, "symmetry": "A′ (⊥ b)", "relative_intensity": 7, "raman_active": true, "kinetic_energy": "Sr 60%, O 25%"}, {"frequency_cm-1": 136, "symmetry": "A′ (⊥ b)", "relative_intensity": 2, "raman_active": true, "kinetic_energy": "Sr 63%, O 19%, W 19%"}, {"frequency_cm-1": 141, "symmetry": "A′ (⊥ b)", "relative_intensity": 2, "raman_active": true, "kinetic_energy": "Sr 75%, O 18%"}, {"frequency_cm-1": 142, "symmetry": "A″ (∥ b)", "relative_intensity": 1, "raman_active": true, "kinetic_energy": "Sr 60%, W 21%, O 18%"}, {"frequency_cm-1": 144, "symmetry": "A′ (⊥ b)", "relative_intensity": 11, "raman_active": true, "kinetic_energy": "Sr 55%, O 27%, W 18%"}, {"frequency_cm-1": 146, "symmetry": "A″ (∥ b)", "relative_intensity": 0, "raman_active": true, "kinetic_energy": "Sr 60%, O 26%"}, {"frequency_cm-1": 149, "symmetry": "A′ (⊥ b)", "relative_intensity": 2, "raman_active": true, "kinetic_energy": "Sr 70%, O 17%"}, {"frequency_cm-1": 151, "symmetry": "A″ (∥ b)", "relative_intensity": 1, "raman_active": true, "kinetic_energy": "Sr 44%, O 32%, W 24%"}, {"frequency_cm-1": 151, "symmetry": "A′ (⊥ b)", "relative_intensity": 5, "raman_active": true, "kinetic_energy": "Sr 71%, O 18%"}, {"frequency_cm-1": 154, "symmetry": "A″ (∥ b)", "relative_intensity": 0, "raman_active": true, "kinetic_energy": "Sr 43%, O 29%, W 28%"}, {"frequency_cm-1": 155, "symmetry": "A′ (⊥ b)", "relative_intensity": 1, "raman_active": true, "kinetic_energy": "Sr 71%, O 16%"}, {"frequency_cm-1": 159, "symmetry": "A″ (∥ b)", "relative_intensity": 0, "raman_active": true, "kinetic_energy": "Sr 61%, O 20%, W 19%"}, {"frequency_cm-1": 160, "symmetry": "A′ (⊥ b)", "relative_intensity": 3, "raman_active": true, "kinetic_energy": "O 42%, Sr 39%, W 18%"}, {"frequency_cm-1": 163, "symmetry": "A″ (∥ b)", "relative_intensity": 3, "raman_active": true, "kinetic_energy": "Sr 52%, W 31%, O 17%"}, {"frequency_cm-1": 165, "symmetry": "A′ (⊥ b)", "relative_intensity": 11, "raman_active": true, "kinetic_energy": "Sr 54%, O 37%"}, {"frequency_cm-1": 166, "symmetry": "A″ (∥ b)", "relative_intensity": 3, "raman_active": true, "kinetic_energy": "Sr 64%, O 20%, W 16%"}, {"frequency_cm-1": 170, "symmetry": "A″ (∥ b)", "relative_intensity": 6, "raman_active": true, "kinetic_energy": "Sr 58%, O 32%"}, {"frequency_cm-1": 170, "symmetry": "A′ (⊥ b)", "relative_intensity": 3, "raman_active": true, "kinetic_energy": "Sr 52%, O 38%"}, {"frequency_cm-1": 174, "symmetry": "A′ (⊥ b)", "relative_intensity": 0, "raman_active": true, "kinetic_energy": "Sr 58%, O 35%"}, {"frequency_cm-1": 176, "symmetry": "A″ (∥ b)", "relative_intensity": 5, "raman_active": true, "kinetic_energy": "Sr 60%, O 28%"}, {"frequency_cm-1": 183, "symmetry": "A″ (∥ b)", "relative_intensity": 3, "raman_active": true, "kinetic_energy": "Sr 47%, O 45%"}, {"frequency_cm-1": 185, "symmetry": "A″ (∥ b)", "relative_intensity": 0, "raman_active": true, "kinetic_energy": "Sr 54%, O 33%"}, {"frequency_cm-1": 186, "symmetry": "A′ (⊥ b)", "relative_intensity": 11, "raman_active": true, "kinetic_energy": "Sr 51%, O 38%"}, {"frequency_cm-1": 187, "symmetry": "A′ (⊥ b)", "relative_intensity": 5, "raman_active": true, "kinetic_energy": "Sr 54%, O 42%"}, {"frequency_cm-1": 188, "symmetry": "A″ (∥ b)", "relative_intensity": 4, "raman_active": true, "kinetic_energy": "Sr 50%, O 48%"}, {"frequency_cm-1": 191, "symmetry": "A″ (∥ b)", "relative_intensity": 0, "raman_active": true, "kinetic_energy": "O 54%, Sr 42%"}, {"frequency_cm-1": 192, "symmetry": "A′ (⊥ b)", "relative_intensity": 0, "raman_active": true, "kinetic_energy": "O 61%, Sr 36%"}, {"frequency_cm-1": 195, "symmetry": "A′ (⊥ b)", "relative_intensity": 3, "raman_active": true, "kinetic_energy": "O 64%, Sr 33%"}, {"frequency_cm-1": 196, "symmetry": "A″ (∥ b)", "relative_intensity": 0, "raman_active": true, "kinetic_energy": "O 51%, Sr 47%"}, {"frequency_cm-1": 198, "symmetry": "A′ (⊥ b)", "relative_intensity": 2, "raman_active": true, "kinetic_energy": "Sr 67%, O 30%"}, {"frequency_cm-1": 200, "symmetry": "A′ (⊥ b)", "relative_intensity": 0, "raman_active": true, "kinetic_energy": "Sr 47%, O 47%"}, {"frequency_cm-1": 203, "symmetry": "A″ (∥ b)", "relative_intensity": 4, "raman_active": true, "kinetic_energy": "O 54%, Sr 44%"}, {"frequency_cm-1": 203, "symmetry": "A′ (⊥ b)", "relative_intensity": 1, "raman_active": true, "kinetic_energy": "Sr 55%, O 42%"}, {"frequency_cm-1": 211, "symmetry": "A″ (∥ b)", "relative_intensity": 0, "raman_active": true, "kinetic_energy": "O 56%, Sr 39%"}, {"frequency_cm-1": 211, "symmetry": "A′ (⊥ b)", "relative_intensity": 3, "raman_active": true, "kinetic_energy": "Sr 65%, O 30%"}, {"frequency_cm-1": 212, "symmetry": "A″ (∥ b)", "relative_intensity": 0, "raman_active": true, "kinetic_energy": "Sr 62%, O 34%"}, {"frequency_cm-1": 215, "symmetry": "A′ (⊥ b)", "relative_intensity": 0, "raman_active": true, "kinetic_energy": "O 56%, Sr 39%"}, {"frequency_cm-1": 216, "symmetry": "A″ (∥ b)", "relative_intensity": 0, "raman_active": true, "kinetic_energy": "Sr 54%, O 42%"}, {"frequency_cm-1": 218, "symmetry": "A″ (∥ b)", "relative_intensity": 0, "raman_active": true, "kinetic_energy": "Sr 62%, O 37%"}, {"frequency_cm-1": 222, "symmetry": "A′ (⊥ b)", "relative_intensity": 3, "raman_active": true, "kinetic_energy": "O 62%, Sr 34%"}, {"frequency_cm-1": 226, "symmetry": "A″ (∥ b)", "relative_intensity": 0, "raman_active": true, "kinetic_energy": "O 62%, Sr 33%"}, {"frequency_cm-1": 228, "symmetry": "A′ (⊥ b)", "relative_intensity": 2, "raman_active": true, "kinetic_energy": "O 50%, Sr 43%"}, {"frequency_cm-1": 230, "symmetry": "A″ (∥ b)", "relative_intensity": 0, "raman_active": true, "kinetic_energy": "O 72%, Sr 25%"}, {"frequency_cm-1": 231, "symmetry": "A′ (⊥ b)", "relative_intensity": 0, "raman_active": true, "kinetic_energy": "O 83%", "motion": "turns WO₆ groups"}, {"frequency_cm-1": 239, "symmetry": "A″ (∥ b)", "relative_intensity": 0, "raman_active": true, "kinetic_energy": "O 84%"}, {"frequency_cm-1": 239, "symmetry": "A′ (⊥ b)", "relative_intensity": 0, "raman_active": true, "kinetic_energy": "O 84%"}, {"frequency_cm-1": 250, "symmetry": "A″ (∥ b)", "relative_intensity": 0, "raman_active": true, "kinetic_energy": "O 87%", "motion": "bends WO₆ groups"}, {"frequency_cm-1": 251, "symmetry": "A′ (⊥ b)", "relative_intensity": 1, "raman_active": true, "kinetic_energy": "O 79%", "motion": "bends WO₆ groups"}, {"frequency_cm-1": 256, "symmetry": "A′ (⊥ b)", "relative_intensity": 2, "raman_active": true, "kinetic_energy": "O 77%, Sr 15%", "motion": "bends WO₆ groups"}, {"frequency_cm-1": 258, "symmetry": "A″ (∥ b)", "relative_intensity": 4, "raman_active": true, "kinetic_energy": "O 87%", "motion": "bends WO₆ groups"}, {"frequency_cm-1": 259, "symmetry": "A′ (⊥ b)", "relative_intensity": 1, "raman_active": true, "kinetic_energy": "O 89%", "motion": "bends WO₆ groups"}, {"frequency_cm-1": 265, "symmetry": "A′ (⊥ b)", "relative_intensity": 8, "raman_active": true, "kinetic_energy": "O 88%", "motion": "bends WO₆ groups"}, {"frequency_cm-1": 266, "symmetry": "A″ (∥ b)", "relative_intensity": 5, "raman_active": true, "kinetic_energy": "O 87%", "motion": "bends WO₆ groups"}, {"frequency_cm-1": 271, "symmetry": "A″ (∥ b)", "relative_intensity": 1, "raman_active": true, "kinetic_energy": "O 89%", "motion": "bends WO₆ groups"}, {"frequency_cm-1": 277, "symmetry": "A′ (⊥ b)", "relative_intensity": 0, "raman_active": true, "kinetic_energy": "O 89%", "motion": "bends WO₆ groups"}, {"frequency_cm-1": 277, "symmetry": "A″ (∥ b)", "relative_intensity": 0, "raman_active": true, "kinetic_energy": "O 92%", "motion": "bends WO₆ groups"}, {"frequency_cm-1": 278, "symmetry": "A′ (⊥ b)", "relative_intensity": 0, "raman_active": true, "kinetic_energy": "O 90%", "motion": "bends WO₆ groups"}, {"frequency_cm-1": 291, "symmetry": "A″ (∥ b)", "relative_intensity": 3, "raman_active": true, "kinetic_energy": "O 93%", "motion": "bends WO₆ groups"}, {"frequency_cm-1": 297, "symmetry": "A′ (⊥ b)", "relative_intensity": 18, "raman_active": true, "kinetic_energy": "O 90%", "motion": "bends WO₆ groups"}, {"frequency_cm-1": 298, "symmetry": "A″ (∥ b)", "relative_intensity": 10, "raman_active": true, "kinetic_energy": "O 89%", "motion": "bends WO₆ groups"}, {"frequency_cm-1": 300, "symmetry": "A″ (∥ b)", "relative_intensity": 100, "raman_active": true, "kinetic_energy": "O 74%, W 23%", "motion": "bends WO₆ groups"}, {"frequency_cm-1": 310, "symmetry": "A′ (⊥ b)", "relative_intensity": 71, "raman_active": true, "kinetic_energy": "O 73%, W 24%", "motion": "bends WO₆ groups"}, {"frequency_cm-1": 312, "symmetry": "A″ (∥ b)", "relative_intensity": 4, "raman_active": true, "kinetic_energy": "O 91%", "motion": "bends WO₆ groups"}, {"frequency_cm-1": 318, "symmetry": "A′ (⊥ b)", "relative_intensity": 80, "raman_active": true, "kinetic_energy": "O 80%, W 19%", "motion": "bends WO₆ groups"}, {"frequency_cm-1": 326, "symmetry": "A′ (⊥ b)", "relative_intensity": 49, "raman_active": true, "kinetic_energy": "O 77%, W 20%", "motion": "bends WO₆ groups"}, {"frequency_cm-1": 330, "symmetry": "A′ (⊥ b)", "relative_intensity": 25, "raman_active": true, "kinetic_energy": "O 90%", "motion": "bends WO₆ groups"}, {"frequency_cm-1": 334, "symmetry": "A″ (∥ b)", "relative_intensity": 0, "raman_active": true, "kinetic_energy": "O 74%, W 22%", "motion": "bends WO₆ groups"}, {"frequency_cm-1": 345, "symmetry": "A″ (∥ b)", "relative_intensity": 0, "raman_active": true, "kinetic_energy": "O 77%, W 19%", "motion": "bends WO₆ groups"}, {"frequency_cm-1": 351, "symmetry": "A′ (⊥ b)", "relative_intensity": 6, "raman_active": true, "kinetic_energy": "O 80%, W 16%", "motion": "bends WO₆ groups"}, {"frequency_cm-1": 354, "symmetry": "A″ (∥ b)", "relative_intensity": 0, "raman_active": true, "kinetic_energy": "O 81%, W 16%", "motion": "bends WO₆ groups"}, {"frequency_cm-1": 358, "symmetry": "A″ (∥ b)", "relative_intensity": 0, "raman_active": true, "kinetic_energy": "O 78%, W 17%", "motion": "bends WO₆ groups"}, {"frequency_cm-1": 359, "symmetry": "A′ (⊥ b)", "relative_intensity": 3, "raman_active": true, "kinetic_energy": "O 83%", "motion": "bends WO₆ groups"}, {"frequency_cm-1": 367, "symmetry": "A′ (⊥ b)", "relative_intensity": 17, "raman_active": true, "kinetic_energy": "O 83%", "motion": "bends WO₆ groups"}, {"frequency_cm-1": 369, "symmetry": "A″ (∥ b)", "relative_intensity": 3, "raman_active": true, "kinetic_energy": "O 85%", "motion": "bends WO₆ groups"}, {"frequency_cm-1": 379, "symmetry": "A′ (⊥ b)", "relative_intensity": 0, "raman_active": true, "kinetic_energy": "O 87%", "motion": "bends WO₆ groups"}, {"frequency_cm-1": 381, "symmetry": "A″ (∥ b)", "relative_intensity": 0, "raman_active": true, "kinetic_energy": "O 88%", "motion": "bends WO₆ groups"}, {"frequency_cm-1": 383, "symmetry": "A′ (⊥ b)", "relative_intensity": 11, "raman_active": true, "kinetic_energy": "O 89%", "motion": "bends WO₆ groups"}, {"frequency_cm-1": 389, "symmetry": "A′ (⊥ b)", "relative_intensity": 2, "raman_active": true, "kinetic_energy": "O 90%", "motion": "bends WO₆ groups"}, {"frequency_cm-1": 396, "symmetry": "A″ (∥ b)", "relative_intensity": 2, "raman_active": true, "kinetic_energy": "O 89%", "motion": "bends WO₆ groups"}, {"frequency_cm-1": 412, "symmetry": "A″ (∥ b)", "relative_intensity": 2, "raman_active": true, "kinetic_energy": "O 98%", "motion": "bends WO₆ groups"}, {"frequency_cm-1": 416, "symmetry": "A″ (∥ b)", "relative_intensity": 0, "raman_active": true, "kinetic_energy": "O 98%", "motion": "bends WO₆ groups"}, {"frequency_cm-1": 418, "symmetry": "A′ (⊥ b)", "relative_intensity": 0, "raman_active": true, "kinetic_energy": "O 99%", "motion": "bends WO₆ groups"}, {"frequency_cm-1": 423, "symmetry": "A′ (⊥ b)", "relative_intensity": 0, "raman_active": true, "kinetic_energy": "O 98%", "motion": "bends WO₆ groups"}, {"frequency_cm-1": 425, "symmetry": "A″ (∥ b)", "relative_intensity": 0, "raman_active": true, "kinetic_energy": "O 98%", "motion": "bends WO₆ groups"}, {"frequency_cm-1": 429, "symmetry": "A′ (⊥ b)", "relative_intensity": 2, "raman_active": true, "kinetic_energy": "O 99%", "motion": "bends WO₆ groups"}, {"frequency_cm-1": 431, "symmetry": "A″ (∥ b)", "relative_intensity": 0, "raman_active": true, "kinetic_energy": "O 98%", "motion": "bends WO₆ groups"}, {"frequency_cm-1": 431, "symmetry": "A′ (⊥ b)", "relative_intensity": 0, "raman_active": true, "kinetic_energy": "O 99%", "motion": "bends WO₆ groups"}, {"frequency_cm-1": 433, "symmetry": "A′ (⊥ b)", "relative_intensity": 0, "raman_active": true, "kinetic_energy": "O 98%", "motion": "bends WO₆ groups"}, {"frequency_cm-1": 433, "symmetry": "A″ (∥ b)", "relative_intensity": 0, "raman_active": true, "kinetic_energy": "O 95%", "motion": "bends WO₆ groups"}, {"frequency_cm-1": 446, "symmetry": "A″ (∥ b)", "relative_intensity": 0, "raman_active": true, "kinetic_energy": "O 98%", "motion": "bends WO₆ groups"}, {"frequency_cm-1": 447, "symmetry": "A′ (⊥ b)", "relative_intensity": 0, "raman_active": true, "kinetic_energy": "O 98%", "motion": "bends WO₆ groups"}, {"frequency_cm-1": 448, "symmetry": "A″ (∥ b)", "relative_intensity": 1, "raman_active": true, "kinetic_energy": "O 97%", "motion": "bends WO₆ groups"}, {"frequency_cm-1": 456, "symmetry": "A′ (⊥ b)", "relative_intensity": 0, "raman_active": true, "kinetic_energy": "O 96%", "motion": "bends WO₆ groups"}, {"frequency_cm-1": 462, "symmetry": "A′ (⊥ b)", "relative_intensity": 3, "raman_active": true, "kinetic_energy": "O 96%", "motion": "bends WO₆ groups"}, {"frequency_cm-1": 463, "symmetry": "A″ (∥ b)", "relative_intensity": 0, "raman_active": true, "kinetic_energy": "O 96%", "motion": "bends WO₆ groups"}, {"frequency_cm-1": 465, "symmetry": "A″ (∥ b)", "relative_intensity": 2, "raman_active": true, "kinetic_energy": "O 97%", "motion": "bends WO₆ groups"}, {"frequency_cm-1": 478, "symmetry": "A′ (⊥ b)", "relative_intensity": 0, "raman_active": true, "kinetic_energy": "O 98%", "motion": "bends WO₆ groups"}, {"frequency_cm-1": 489, "symmetry": "A″ (∥ b)", "relative_intensity": 0, "raman_active": true, "kinetic_energy": "O 97%", "motion": "bends WO₆ groups"}, {"frequency_cm-1": 502, "symmetry": "A′ (⊥ b)", "relative_intensity": 17, "raman_active": true, "kinetic_energy": "O 99%", "motion": "stretches W–O antisymmetrically"}, {"frequency_cm-1": 518, "symmetry": "A″ (∥ b)", "relative_intensity": 13, "raman_active": true, "kinetic_energy": "O 97%", "motion": "stretches W–O antisymmetrically"}, {"frequency_cm-1": 528, "symmetry": "A′ (⊥ b)", "relative_intensity": 0, "raman_active": true, "kinetic_energy": "O 96%", "motion": "stretches W–O antisymmetrically"}, {"frequency_cm-1": 532, "symmetry": "A″ (∥ b)", "relative_intensity": 13, "raman_active": true, "kinetic_energy": "O 96%", "motion": "stretches W–O antisymmetrically"}, {"frequency_cm-1": 534, "symmetry": "A″ (∥ b)", "relative_intensity": 0, "raman_active": true, "kinetic_energy": "O 96%", "motion": "stretches W–O antisymmetrically"}, {"frequency_cm-1": 536, "symmetry": "A′ (⊥ b)", "relative_intensity": 3, "raman_active": true, "kinetic_energy": "O 97%", "motion": "stretches W–O antisymmetrically"}, {"frequency_cm-1": 540, "symmetry": "A″ (∥ b)", "relative_intensity": 22, "raman_active": true, "kinetic_energy": "O 97%", "motion": "stretches W–O antisymmetrically"}, {"frequency_cm-1": 541, "symmetry": "A′ (⊥ b)", "relative_intensity": 8, "raman_active": true, "kinetic_energy": "O 98%", "motion": "stretches W–O antisymmetrically"}, {"frequency_cm-1": 548, "symmetry": "A′ (⊥ b)", "relative_intensity": 59, "raman_active": true, "kinetic_energy": "O 97%", "motion": "stretches W–O antisymmetrically"}, {"frequency_cm-1": 555, "symmetry": "A″ (∥ b)", "relative_intensity": 10, "raman_active": true, "kinetic_energy": "O 98%", "motion": "stretches W–O antisymmetrically"}, {"frequency_cm-1": 556, "symmetry": "A″ (∥ b)", "relative_intensity": 34, "raman_active": true, "kinetic_energy": "O 98%", "motion": "stretches W–O antisymmetrically"}, {"frequency_cm-1": 558, "symmetry": "A′ (⊥ b)", "relative_intensity": 11, "raman_active": true, "kinetic_energy": "O 98%", "motion": "stretches W–O antisymmetrically"}, {"frequency_cm-1": 567, "symmetry": "A′ (⊥ b)", "relative_intensity": 29, "raman_active": true, "kinetic_energy": "O 97%", "motion": "stretches W–O antisymmetrically"}, {"frequency_cm-1": 572, "symmetry": "A″ (∥ b)", "relative_intensity": 1, "raman_active": true, "kinetic_energy": "O 96%", "motion": "stretches W–O antisymmetrically"}, {"frequency_cm-1": 572, "symmetry": "A′ (⊥ b)", "relative_intensity": 38, "raman_active": true, "kinetic_energy": "O 96%", "motion": "stretches W–O antisymmetrically"}, {"frequency_cm-1": 583, "symmetry": "A′ (⊥ b)", "relative_intensity": 4, "raman_active": true, "kinetic_energy": "O 99%", "motion": "stretches W–O antisymmetrically"}, {"frequency_cm-1": 585, "symmetry": "A″ (∥ b)", "relative_intensity": 0, "raman_active": true, "kinetic_energy": "O 96%", "motion": "stretches W–O antisymmetrically"}, {"frequency_cm-1": 586, "symmetry": "A″ (∥ b)", "relative_intensity": 19, "raman_active": true, "kinetic_energy": "O 97%", "motion": "stretches W–O antisymmetrically"}, {"frequency_cm-1": 594, "symmetry": "A′ (⊥ b)", "relative_intensity": 9, "raman_active": true, "kinetic_energy": "O 98%", "motion": "stretches W–O antisymmetrically"}, {"frequency_cm-1": 596, "symmetry": "A′ (⊥ b)", "relative_intensity": 6, "raman_active": true, "kinetic_energy": "O 95%", "motion": "stretches W–O antisymmetrically"}, {"frequency_cm-1": 600, "symmetry": "A″ (∥ b)", "relative_intensity": 3, "raman_active": true, "kinetic_energy": "O 98%", "motion": "stretches W–O antisymmetrically"}, {"frequency_cm-1": 609, "symmetry": "A″ (∥ b)", "relative_intensity": 0, "raman_active": true, "kinetic_energy": "O 97%", "motion": "stretches W–O antisymmetrically"}, {"frequency_cm-1": 616, "symmetry": "A′ (⊥ b)", "relative_intensity": 12, "raman_active": true, "kinetic_energy": "O 95%", "motion": "stretches W–O antisymmetrically"}, {"frequency_cm-1": 635, "symmetry": "A″ (∥ b)", "relative_intensity": 3, "raman_active": true, "kinetic_energy": "O 97%", "motion": "stretches W–O antisymmetrically"}, {"frequency_cm-1": 642, "symmetry": "A′ (⊥ b)", "relative_intensity": 32, "raman_active": true, "kinetic_energy": "O 94%", "motion": "stretches W–O antisymmetrically"}, {"frequency_cm-1": 663, "symmetry": "A″ (∥ b)", "relative_intensity": 0, "raman_active": true, "kinetic_energy": "O 95%", "motion": "stretches W–O antisymmetrically"}, {"frequency_cm-1": 674, "symmetry": "A′ (⊥ b)", "relative_intensity": 1, "raman_active": true, "kinetic_energy": "O 96%", "motion": "stretches W–O antisymmetrically"}, {"frequency_cm-1": 714, "symmetry": "A″ (∥ b)", "relative_intensity": 2, "raman_active": true, "kinetic_energy": "O 94%", "motion": "stretches W–O antisymmetrically"}, {"frequency_cm-1": 723, "symmetry": "A′ (⊥ b)", "relative_intensity": 6, "raman_active": true, "kinetic_energy": "O 96%", "motion": "stretches W–O antisymmetrically"}, {"frequency_cm-1": 733, "symmetry": "A″ (∥ b)", "relative_intensity": 0, "raman_active": true, "kinetic_energy": "O 93%", "motion": "stretches W–O antisymmetrically"}, {"frequency_cm-1": 765, "symmetry": "A′ (⊥ b)", "relative_intensity": 0, "raman_active": true, "kinetic_energy": "O 100%", "motion": "stretches W–O symmetrically"}, {"frequency_cm-1": 767, "symmetry": "A″ (∥ b)", "relative_intensity": 0, "raman_active": true, "kinetic_energy": "O 99%", "motion": "stretches W–O symmetrically"}, {"frequency_cm-1": 798, "symmetry": "A″ (∥ b)", "relative_intensity": 0, "raman_active": true, "kinetic_energy": "O 99%", "motion": "stretches W–O symmetrically"}, {"frequency_cm-1": 800, "symmetry": "A′ (⊥ b)", "relative_intensity": 0, "raman_active": true, "kinetic_energy": "O 100%", "motion": "stretches W–O symmetrically"}, {"frequency_cm-1": 834, "symmetry": "A″ (∥ b)", "relative_intensity": 0, "raman_active": true, "kinetic_energy": "O 99%", "motion": "stretches W–O symmetrically"}, {"frequency_cm-1": 835, "symmetry": "A′ (⊥ b)", "relative_intensity": 1, "raman_active": true, "kinetic_energy": "O 100%", "motion": "stretches W–O symmetrically"}]}}, "ground_state": {"method": "r²SCAN", "program": "dft", "energy_above_hull_meV_per_atom": 0, "magnetic_order": "none"}, "notes_on_the_results": {"notes": ["The second strongest line, at 318 cm⁻¹, is 80% as strong as the strongest, so a small error could make them change places. No line or strength counts as a value, since the structure is unstable.", "The Born charges, as means over directions and each element's atoms, are 2.63 for Sr, 6.83 for W and −2.45 for O. A line's dipole needn't follow from the mean Born charges, since their principal values run from −4.24 to −1.47 for O.", "An imaginary frequency means that in r²SCAN the crystal would distort along that vibration. Moving the atoms along the vibration at 23i cm⁻¹ would lower the space group to P1."]}, "run_times": {"this_property": ["r²SCAN DFPT Γ-point phonons, permittivity and Born charges with their ground state (60 atoms, 18 k-points, further k-points of its own for the field's response): 22 min on 16 vCPUs (Intel Xeon)."]}}